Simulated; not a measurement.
{"formula": "C26H20N4O18Tb2", "space_group": "P-1", "property": "surface energy and band edges", "of": {"face": "(1 0 -1)", "termination": "H (out of CH), with 2 H (out of CH2O) at 0.48 Å, O at 0.73 Å, half a plane of C2H2O2 at 0.92 Å, CO (out of CH2O) at 1.26 Å, C (out of CH) at 1.83 Å and C2H at 2.03 Å beneath it as cut"}, "method": {"name": "r²SCAN+rVV10 on a slab, with HSE06 for the band edges that are marked so", "program": "our DFT code", "known_error": "In our tests on ten faces, ionisation energies were on average 0.4 eV off in HSE06 and 0.8 in r²SCAN, and up to 1.1 and 1.7 too low (MgO), and seven faces' affinities 0.3 and 0.4 eV off on average, and up to 0.9 and 1.2; the surface energy is untested."}, "notes": ["The band edges are the crystal's own, and leave out the face's states in the gap.", "The cut isn't flat, but goes round some atoms.", "The band edges leave out the 4f levels of Tb, which may really lie in the gap and set the ionisation energy or the affinity.", "The slab is bare and stoichiometric. A learned potential (PET-OMat) chose its cut and starting positions, from which r²SCAN+rVV10 relaxed it, with its middle held. A reconstruction may have been missed.", "The remaining notes are on the crystal's structure and ground state.", "Tb is calculated as trivalent, with its 4f electrons held in the core, so their moment and levels are left out. Its PAW file is pslibrary's, regenerated with an added f projector that was set by agreement with VASP.", "Tb's filled 4f level can really lie above the anions' bands, and narrow the gap greatly.", "The gap in r²SCAN+rVV10 is usually too narrow, unless a real 4f level lies inside it."], "caution": "Some of these results are doubtful; see the notes after them.", "structure": {"cell": {"a": 8.231, "b": 9.695, "c": 9.79, "alpha": 101.66, "beta": 108.87, "gamma": 101.38}, "sites": [["N", "2i", 0.1344, 0.3326, 0.0051], ["N", "2i", 0.2678, 0.0587, 0.3441], ["H", "2i", 0.0557, 0.1208, 0.0129], ["H", "2i", 0.1467, 0.0188, 0.4917], ["H", "2i", 0.2064, 0.5398, 0.9819], ["H", "2i", 0.2173, 0.6457, 0.2163], ["H", "2i", 0.2541, 0.5975, 0.6902], ["H", "2i", 0.279, 0.7645, 0.774], ["H", "2i", 0.3498, 0.8216, 0.0944], ["H", "2i", 0.3773, 0.4653, 0.8216], ["H", "2i", 0.3788, 0.2035, 0.752], ["H", "2i", 0.3832, 0.0885, 0.1908], ["Tb", "2i", 0.0967, 0.3487, 0.3299], ["C", "2i", 0.0804, 0.7167, 0.429], ["C", "2i", 0.1324, 0.1901, 0.9685], ["C", "2i", 0.1726, 0.818, 0.3621], ["C", "2i", 0.191, 0.9671, 0.4073], ["C", "2i", 0.2075, 0.9805, 0.8344], ["C", "2i", 0.2204, 0.1413, 0.8783], ["C", "2i", 0.2207, 0.4306, 0.9532], ["C", "2i", 0.233, 0.7625, 0.2511], ["C", "2i", 0.311, 0.3859, 0.8637], ["C", "2i", 0.3125, 0.2407, 0.8254], ["C", "2i", 0.306, 0.8585, 0.1848], ["C", "2i", 0.3232, 0.0062, 0.2332], ["C", "2i", 0.4879, 0.5059, 0.576], ["O", "2i", 0.01, 0.7704, 0.5151], ["O", "2i", 0.0452, 0.3749, 0.0873], ["O", "2i", 0.0652, 0.8931, 0.8256], ["O", "2i", 0.0778, 0.5842, 0.3932], ["O", "2i", 0.2146, 0.6603, 0.7567], ["O", "2i", 0.2911, 0.2, 0.3898], ["O", "2i", 0.329, 0.4755, 0.5696], ["O", "2i", 0.3351, 0.9455, 0.8093], ["O", "2i", 0.3737, 0.4555, 0.3076]], "relaxed_in": "r²SCAN+rVV10", "starting_structure": "a measured one from the Crystallography Open Database", "slab": {"atoms": 210, "thickness_A": 21.6, "surface_cell": {"a": 9.69, "b": 10.56, "gamma": 110.0}}}, "values": {"surface_energy_J_per_m2": 0.3, "ionisation_energy_eV": 6.87, "electron_affinity_eV": 3.42, "ionisation_energy_hse06_eV": 7.45, "electron_affinity_hse06_eV": 3.04, "gap_at_face_eV": 3.1, "filled_surface_states_above_valence_top_eV": 0.35, "tensile_surface_stress_averaged_over_directions_N_per_m": 0.1, "outer_atoms_move_out_from_slab_middle_A": {"H": 0.06}}, "ground_state": {"method": "r²SCAN+rVV10", "program": "our DFT code", "energy_above_hull_meV_per_atom": 280, "magnetic_order_without_4f_moments": "none"}, "notes_on_the_results": {"notes": ["Relaxing moves O atoms by up to 2.1 Å, so the values are of a face that has rearranged, and may no longer end as it was cut.", "The cut breaks 2.1 Tb–O (2.36 Å) bonds per nm², besides 2.1 H···O (1.84 Å) hydrogen bonds, for the two new faces together."]}, "run_times": {"this_property": ["The learned potential PET-OMat, first guess at the structure, which DFT may not use (70 atoms): 43 s on 4 vCPUs (AMD EPYC).", "The learned potential PET-OMat, screening and relaxations of candidate slabs, 6 runs: from 8 s (at most 128 atoms) to 30 min (at most 200 atoms, 9 faces) on 16 vCPUs, summing to 45 min.", "Our DFT code, r²SCAN+rVV10 relaxation in a fixed cell, 6 runs (4 k-points, cell with vacuum): from 2.1 min (140 atoms, 13 steps) to 5.3 min (210 atoms, 9 steps) on 16 vCPUs (Intel Xeon), summing to 21 min.", "Our DFT code, r²SCAN+rVV10 single point, 12 runs: from 22 s (70 atoms, 3×3×3 k-mesh) to 2.4 min (210 atoms, 6 k-points, cell with vacuum) on 16 vCPUs, summing to 11 min.", "Our DFT code, r²SCAN+rVV10 single point with band energies, 5 runs: from 6 s (70 atoms, 12 k-points, bands at 1 k-point) to 3.3 min (210 atoms, 9 k-points, bands at 17 k-points, cell with vacuum) on 16 vCPUs, summing to 9.6 min.", "Our DFT code, HSE06 single point with band energies (70 atoms, 12 k-points, bands at 3 k-points): 5.6 min on 32 vCPUs (Intel Xeon).", "Our DFT code, HSE06 single point, 3 runs (140 atoms, 4 k-points, cell with vacuum): 2.9 to 4.4 h each on 32 vCPUs (Intel Xeon), summing to 11 h.", "Together these used 388 vCPU-hours.", "These runs were for 3 cuts of its faces together."]}}